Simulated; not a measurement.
{"material": "amorphous SiO₂/largely crystalline HfO₂ with an oxide layer of 50% B and 50% Sc", "family": "dipole layers between amorphous silica and largely crystalline hafnia", "design": {"dopant": "B", "codopant": "Sc", "share": 50}, "added_cations_1e14_per_cm2": {"B": 3.63, "Sc": 3.63}, "method": "Learned potentials made this structure. NEP89 quenched the two films, and PET-MAD relaxed them, and then, with every mass set to 25 u, melted the middle of the stack at 5000 K, held it at 3200 K for 4.5 ps, cooled it to 1400 K in 9 ps and then to 100 K, and relaxed it. r²SCAN at 500 eV (PAW, Γ point, dipole correction) then relaxed it for up to 12 steps, towards 0.12 eV/Å. Atoms tagged 0 stayed where the potentials put them, and those tagged 2 moved as one body. The undoped stacks' and crystalline oxides' values were calculated beforehand in the DFT code, with the same PAW files. A threshold shift is the vacuum step of a blank, which is the same stack with a layer of HfO₂, less this stack's.", "check_against_measurements": "This method missed its check: for six elements, differences between mean shifts were 0.32 V off, where 0.25 was allowed and predicting no change gives 0.44. That supports a large change's direction, and not its size. The other quantities are unchecked. No measured shift was compared for B. Measured with Sc alone, in other stacks: −0.05 V for a whole film of its oxide, with fixed charge taken out (Adachi et al., ECS Transactions 11(4), 157, 2007).", "limits": "There is no silicon channel, gate metal or fixed charge, and the layer was put at the interface by hand. The potentials have no explicit long-range electrostatics. PET-MAD's energies favour large dipoles more than r²SCAN's do, so it probably exaggerates differences between layers. The slab's free faces can set its gap. The melt's height is fixed by an assumed volume for each oxide, which the added thickness mostly repeats.", "note": "This is one small glass. Its step scatters from glass to glass by 0.6 to 1.2 V, depending on the layer, so only the mean of many is a prediction. A state's shares are as the DFT code divides it among the atoms, and another division would give other shares.", "zero_of_the_shifts": "The blank only adds HfO₂ to HfO₂, which should shift nothing, yet its vacuum step lies 0.26 ± 0.05 V from that of the stack with no layer, for an unknown cause. So the zero of these shifts is unsure by about that much, and those from the blank were mostly more negative than the measured ones. This layer's mean shift is negative from the blank and positive from the stack with no layer, so the calculation doesn't show which way it moves a threshold.", "threshold_shift_of_all_cells_V": {"mean": -0.208, "standard_error": 0.075, "cells": 126, "mean_from_the_stack_with_no_layer": 0.061}, "r2SCAN": {"vacuum_step_hafnia_less_silica_eV": 0.303, "slab_gap_eV": 3.192, "highest_filled_state_shares": {"O": 0.94, "Si": 0.0, "Hf": 0.06, "Sc": 0.0, "B": 0.0}, "lowest_empty_state_shares": {"O": 0.2, "Si": 0.02, "Hf": 0.0, "Sc": 0.78, "B": 0.0}, "threshold_shift_V": -1.963, "largest_force_left_eV_per_angstrom": 0.058, "dopants": {"B": {"effective_coordination_number": 2.93, "oxygen_bond_angstrom": 1.366, "share_of_its_oxygens_on_Si": 0.33, "share_of_its_oxygens_on_Hf": 0.58}, "Sc": {"effective_coordination_number": 4.16, "oxygen_bond_angstrom": 2.051, "share_of_its_oxygens_on_Si": 0.31, "share_of_its_oxygens_on_Hf": 0.62}}, "Si_O_Si_bridges": 42, "oxygens_on_one_Si": 12, "O_O_bonds": 0}, "structure_from_the_learned_potentials": {"cell_angstrom": [10.5, 10.5, 29.0], "elements": "O O O O O O Si O O O O Si O Si O O O O O O Si Si O O O Si O O Si Si O O Si O O O Si Si O O O Si O Si O Si O O O O O Si Si Si O O Si Si O Si O Si O Si O O O Si O O O Si O Hf Hf O O Hf O Hf Hf O O Hf O O Hf O O O O O Hf Hf Hf O O O O O O Hf O Hf O O O Hf O Hf O Hf Hf Hf O O Hf O O O O O O Hf O O O O O O O O Hf O O O Hf Hf O O Hf Hf O O Sc Sc Sc O O B Sc O O O B O O B O O O O B O", "tags": "01110010100100101010101110010100001011001011010001100111001001001101110112221122112222222111111122212222122211122111112121111222112112212122211111111111111111111111", "positions_angstrom": [[5.513, 0.102, 5.79], [9.63, 0.614, 10.039], [9.99, 6.265, 12.427], [6.316, 6.974, 10.636], [1.048, 9.253, 6.553], [4.401, 6.578, 8.678], [4.329, 3.699, 9.896], [0.268, 1.223, 5.749], [6.581, 1.989, 12.433], [9.171, 1.807, 7.735], [7.974, 6.078, 5.62], [5.393, 3.102, 12.584], [6.774, 4.021, 6.599], [9.333, 6.546, 8.362], [7.099, 3.522, 14.979], [2.059, 8.61, 8.867], [0.219, 0.498, 12.442], [5.366, 3.629, 8.68], [9.836, 8.77, 11.256], [2.837, 3.448, 9.24], [5.175, 7.625, 9.643], [8.251, 4.642, 6.399], [4.703, 5.12, 10.576], [8.157, 10.485, 12.157], [4.486, 2.997, 13.887], [6.03, 10.327, 8.804], [4.247, 4.987, 6.636], [6.244, 0.152, 10.399], [10.263, 1.562, 8.887], [2.449, 8.475, 10.414], [8.074, 7.434, 7.808], [4.642, 2.486, 6.381], [9.298, 1.867, 6.115], [9.106, 3.44, 5.677], [9.188, 1.41, 14.944], [2.879, 0.58, 6.289], [6.616, 0.424, 11.996], [10.369, 7.283, 11.181], [4.71, 0.629, 8.263], [7.489, 8.835, 5.694], [2.844, 0.588, 13.218], [4.408, 0.924, 6.673], [1.507, 7.262, 11.056], [1.791, 0.604, 12.035], [7.22, 0.104, 7.75], [6.246, 5.389, 11.133], [5.75, 8.758, 8.567], [9.016, 5.047, 7.788], [2.831, 7.26, 6.733], [1.969, 1.916, 11.144], [2.082, 9.85, 11.091], [1.318, 0.357, 6.669], [1.547, 7.996, 7.46], [1.617, 3.271, 10.378], [5.978, 4.677, 12.612], [1.226, 4.444, 11.418], [7.268, 7.373, 6.374], [4.265, 6.544, 7.056], [5.75, 10.103, 13.101], [5.257, 3.793, 7.068], [1.049, 0.831, 8.206], [5.43, 10.01, 14.719], [5.643, 7.14, 6.414], [7.098, 10.354, 6.138], [4.576, 2.745, 11.181], [4.016, 8.193, 10.637], [0.276, 7.023, 7.742], [8.638, 2.896, 14.671], [4.136, 0.416, 15.148], [0.147, 2.992, 9.633], [8.124, 0.929, 5.477], [9.587, 10.362, 11.482], [0.196, 1.941, 17.535], [0.514, 1.901, 23.093], [0.515, 7.156, 23.091], [5.767, 3.054, 23.514], [0.492, 5.528, 14.455], [2.189, 5.654, 16.592], [9.268, 8.306, 23.516], [9.265, 9.741, 21.987], [9.547, 3.548, 18.045], [9.382, 2.068, 19.597], [2.259, 8.304, 23.517], [7.514, 7.158, 23.096], [7.514, 0.652, 21.506], [4.014, 0.652, 21.504], [2.264, 4.49, 21.994], [5.765, 8.305, 23.523], [9.265, 5.864, 23.464], [3.5, 6.908, 17.426], [5.354, 2.009, 19.27], [0.654, 9.474, 14.926], [4.118, 0.387, 19.394], [0.328, 0.704, 15.885], [7.367, 1.555, 19.45], [8.442, 5.569, 17.578], [7.518, 3.378, 21.7], [4.014, 5.903, 21.509], [0.518, 5.895, 21.511], [2.22, 9.963, 19.782], [0.516, 3.369, 21.702], [4.014, 7.154, 23.095], [5.762, 0.614, 23.461], [2.263, 9.739, 21.986], [4.144, 9.416, 17.912], [0.514, 8.619, 21.693], [2.267, 5.862, 23.466], [5.766, 4.494, 21.99], [1.79, 7.72, 13.774], [3.838, 3.62, 19.153], [5.188, 8.516, 15.249], [5.764, 9.742, 21.992], [9.268, 4.492, 21.993], [7.386, 5.47, 19.346], [1.608, 7.446, 19.219], [9.291, 9.957, 19.822], [0.196, 6.184, 19.502], [6.031, 10.009, 19.87], [2.262, 3.051, 23.522], [5.628, 4.596, 19.876], [4.015, 3.377, 21.705], [9.312, 3.788, 15.908], [2.295, 4.561, 19.906], [5.337, 7.691, 17.081], [8.75, 6.445, 14.461], [9.263, 0.611, 23.46], [4.015, 8.626, 21.706], [0.514, 0.645, 21.508], [7.543, 3.394, 18.472], [6.353, 7.129, 18.792], [7.513, 5.904, 21.512], [5.898, 5.854, 16.116], [0.376, 0.685, 19.291], [9.265, 3.053, 23.519], [5.763, 5.863, 23.464], [0.614, 5.062, 17.773], [7.515, 1.908, 23.089], [2.246, 8.681, 17.944], [7.514, 8.626, 21.705], [2.263, 0.609, 23.458], [4.013, 1.904, 23.09], [7.807, 5.305, 15.786], [2.791, 1.883, 19.051], [1.501, 7.639, 16.161], [4.743, 4.214, 15.414], [9.418, 4.285, 11.486], [1.993, 5.873, 13.207], [9.333, 4.631, 19.887], [3.631, 4.17, 17.167], [9.904, 6.091, 13.9], [7.682, 8.708, 19.24], [7.648, 0.645, 17.719], [8.982, 7.191, 19.537], [3.114, 5.31, 14.8], [1.308, 8.292, 14.918], [9.096, 3.47, 13.188], [2.015, 1.476, 15.257], [7.129, 10.271, 16.809], [7.647, 4.702, 10.722], [0.729, 10.009, 17.59], [6.654, 0.172, 15.592], [9.621, 6.486, 9.968], [3.004, 0.869, 14.548], [7.09, 8.951, 17.214]]}, "structure_after_r2SCAN": {"cell_angstrom": [10.5, 10.5, 29.0], "elements": "O O O O O O Si O O O O Si O Si O O O O O O Si Si O O O Si O O Si Si O O Si O O O Si Si O O O Si O Si O Si O O O O O Si Si Si O O Si Si O Si O Si O Si O O O Si O O O Si O Hf Hf O O Hf O Hf Hf O O Hf O O Hf O O O O O Hf Hf Hf O O O O O O Hf O Hf O O O Hf O Hf O Hf Hf Hf O O Hf O O O O O O Hf O O O O O O O O Hf O O O Hf Hf O O Hf Hf O O Sc Sc Sc O O B Sc O O O B O O B O O O O B O", "tags": "01110010100100101010101110010100001011001011010001100111001001001101110112221122112222222111111122212222122211122111112121111222112112212122211111111111111111111111", "positions_angstrom": [[5.513, 0.102, 5.79], [9.609, 0.596, 10.004], [10.067, 6.223, 12.358], [6.287, 6.965, 10.632], [1.048, 9.253, 6.553], [4.401, 6.578, 8.678], [4.325, 3.68, 9.891], [0.268, 1.223, 5.749], [6.683, 1.995, 12.342], [9.171, 1.807, 7.735], [7.974, 6.078, 5.62], [5.452, 3.05, 12.532], [6.774, 4.021, 6.599], [9.333, 6.546, 8.362], [7.087, 3.495, 14.766], [2.059, 8.61, 8.867], [0.205, 0.545, 12.375], [5.366, 3.629, 8.68], [9.878, 8.756, 11.215], [2.837, 3.448, 9.24], [5.168, 7.633, 9.642], [8.251, 4.642, 6.399], [4.646, 5.111, 10.581], [8.152, 10.397, 12.12], [4.513, 2.885, 13.792], [6.03, 10.327, 8.804], [4.247, 4.987, 6.636], [6.284, 0.179, 10.351], [10.263, 1.562, 8.887], [2.451, 8.464, 10.405], [8.074, 7.434, 7.808], [4.642, 2.486, 6.381], [9.298, 1.867, 6.115], [9.106, 3.44, 5.677], [9.154, 1.39, 14.71], [2.879, 0.58, 6.289], [6.642, 0.424, 11.939], [10.404, 7.271, 11.15], [4.71, 0.629, 8.263], [7.489, 8.835, 5.694], [2.892, 0.618, 13.08], [4.408, 0.924, 6.673], [1.525, 7.197, 10.926], [1.778, 0.602, 11.971], [7.22, 0.104, 7.75], [6.211, 5.375, 11.098], [5.75, 8.758, 8.567], [9.016, 5.047, 7.788], [2.831, 7.26, 6.733], [1.956, 1.877, 11.029], [2.019, 9.816, 11.064], [1.318, 0.357, 6.669], [1.547, 7.996, 7.46], [1.614, 3.263, 10.339], [5.982, 4.651, 12.568], [1.262, 4.442, 11.364], [7.268, 7.373, 6.374], [4.265, 6.544, 7.056], [5.655, 10.145, 12.938], [5.257, 3.793, 7.068], [1.049, 0.831, 8.206], [5.359, 10.017, 14.553], [5.643, 7.14, 6.414], [7.098, 10.354, 6.138], [4.628, 2.702, 11.129], [4.018, 8.214, 10.631], [0.276, 7.023, 7.742], [8.608, 2.873, 14.461], [4.084, 0.412, 15.054], [0.132, 3.008, 9.599], [8.124, 0.929, 5.477], [9.589, 10.343, 11.452], [0.236, 1.967, 17.252], [0.534, 1.932, 22.754], [0.535, 7.187, 22.752], [5.787, 3.085, 23.176], [0.607, 5.514, 14.375], [2.148, 5.67, 16.253], [9.288, 8.337, 23.177], [9.285, 9.772, 21.649], [9.576, 3.562, 17.761], [9.388, 2.082, 19.288], [2.279, 8.334, 23.179], [7.534, 7.188, 22.758], [7.534, 0.683, 21.168], [4.034, 0.683, 21.166], [2.285, 4.521, 21.656], [5.785, 8.336, 23.185], [9.285, 5.894, 23.126], [3.48, 6.923, 17.096], [5.372, 2.032, 18.912], [0.783, 9.559, 14.616], [4.145, 0.413, 19.063], [0.34, 0.737, 15.627], [7.376, 1.578, 19.13], [8.474, 5.61, 17.295], [7.538, 3.409, 21.361], [4.035, 5.934, 21.171], [0.538, 5.926, 21.173], [2.246, 9.986, 19.44], [0.536, 3.4, 21.364], [4.034, 7.185, 22.757], [5.782, 0.645, 23.123], [2.283, 9.77, 21.647], [4.176, 9.403, 17.614], [0.534, 8.65, 21.354], [2.287, 5.892, 23.127], [5.786, 4.525, 21.652], [1.753, 7.716, 13.471], [3.834, 3.645, 18.85], [5.139, 8.5, 14.99], [5.784, 9.773, 21.653], [9.288, 4.523, 21.655], [7.398, 5.49, 19.041], [1.61, 7.477, 18.896], [9.322, 9.97, 19.496], [0.211, 6.214, 19.18], [6.06, 10.047, 19.531], [2.282, 3.082, 23.184], [5.642, 4.611, 19.536], [4.035, 3.408, 21.366], [9.316, 3.79, 15.646], [2.292, 4.588, 19.572], [5.322, 7.69, 16.836], [8.865, 6.485, 14.36], [9.283, 0.642, 23.121], [4.035, 8.656, 21.368], [0.534, 0.676, 21.169], [7.568, 3.417, 18.127], [6.366, 7.149, 18.519], [7.533, 5.935, 21.173], [5.914, 5.868, 15.864], [0.395, 0.703, 18.983], [9.285, 3.084, 23.181], [5.783, 5.894, 23.125], [0.617, 5.085, 17.453], [7.535, 1.939, 22.75], [2.26, 8.702, 17.632], [7.534, 8.656, 21.366], [2.283, 0.64, 23.12], [4.034, 1.935, 22.752], [7.812, 5.307, 15.553], [2.807, 1.903, 18.729], [1.505, 7.678, 15.854], [4.758, 4.246, 15.212], [9.398, 4.325, 11.337], [2.034, 5.842, 12.976], [9.356, 4.654, 19.563], [3.598, 4.209, 16.874], [10.013, 6.086, 13.835], [7.714, 8.734, 18.929], [7.714, 0.62, 17.427], [9.0, 7.216, 19.233], [3.192, 5.331, 14.489], [1.344, 8.332, 14.624], [9.097, 3.478, 12.993], [2.008, 1.592, 15.044], [7.147, 10.261, 16.535], [7.591, 4.704, 10.611], [0.732, 10.025, 17.278], [6.613, 0.191, 15.354], [9.607, 6.468, 9.959], [3.012, 0.937, 14.408], [7.11, 8.935, 16.902]]}, "run_times": ["melt and quench of 2 cells with the learned potential PET-MAD, 64 runs (164 atoms): 2,344 to 6,112 s each on 4 vCPUs (AMD EPYC, Intel Xeon).", "r²SCAN relaxation, 128 runs (164 atoms): 100 to 1,274 s each on 16 vCPUs (AMD EPYC, Intel Xeon).", "HSE06 single point, 4 runs (164 atoms): 484 to 896 s each on 16 vCPUs (AMD EPYC, Intel Xeon)."]}